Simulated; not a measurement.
{"formula": "C17H13N", "space_group": "C2/c", "property": "orbital make-up of the electronic states", "method": {"name": "r²SCAN+rVV10, with Löwdin's projections of the states", "program": "our DFT code", "known_error": "In our tests on 61 crystals, our DFT code and VASP agreed within 0.05 eV on a centre and 1 point on a share nine times in ten, but another choice of orbitals often changes a share by 10 to 60% of itself, and typically moves a centre by 0.1 eV, or by 0.3 for an early metal's d and 0.7 for a metal's p."}, "notes": ["Our DFT code projects the states on free atoms' orbitals, made orthogonal by Löwdin's method, and our own script averages over energy, so counts and shares are approximate.", "A shell's centre is the mean energy of the middle 80% of its filled states, over all its element's atoms, and its marks are the means around their 10% and 90% points. Its count includes its share of the bonds, so a formally empty shell has one too.", "What a shell has below the lowest energy that is counted, as in the 2s bands of N, O and F, is left out, so its count can be short.", "Energies are from the valence-band top, and states are counted down to −12 eV. A shell may have gaps between its marks, so its centre is a mean and needn't be a level. Weight in a distant band can pull a mark far out, and the centre too.", "The shares of the highest filled and the lowest empty state are means over any states that are degenerate with them. Those within 0.3 eV can differ, since a flatter band nearby can outweigh that state.", "The rest of the states lies in shells that aren't named, such as most elements' outer s, or in no orbital, as between the atoms.", "The remaining notes are on the crystal's structure and ground state.", "A measured crystal that otherwise matches it is reported with a distortion to a lower symmetry, which the calculated one lacks.", "In a crystal of molecules, the gap in r²SCAN+rVV10 was typically 35 to 45% narrower than by G₀W₀ in our tests."], "structure": {"cell": {"a": 26.669, "b": 6.418, "c": 7.01, "beta": 102.06}, "sites": [["C", "4e", 0, 0.1644, 0.25], ["C", "8f", 0.0427, 0.1627, 0.7509], ["C", "8f", 0.0455, 0.0549, 0.2551], ["C", "8f", 0.0949, 0.1595, 0.2605], ["C", "8f", 0.097, 0.3535, 0.1711], ["C", "8f", 0.141, 0.0643, 0.3516], ["C", "8f", 0.1438, 0.4481, 0.17], ["C", "8f", 0.1877, 0.1595, 0.3505], ["C", "8f", 0.1893, 0.3509, 0.2588], ["H", "4e", 0, 0.3338, 0.25], ["H", "8f", 0.0617, 0.4276, 0.0974], ["H", "8f", 0.0768, 0.2534, 0.7469], ["H", "8f", 0.1404, 0.0833, 0.9261], ["H", "8f", 0.1447, 0.4029, 0.598], ["H", "8f", 0.2229, 0.0842, 0.4234], ["H", "8f", 0.2258, 0.4246, 0.2572], ["N", "4e", 0, 0.7296, 0.25]], "relaxed_in": "r²SCAN+rVV10", "starting_structure": "a measured one from the Crystallography Open Database"}, "values": {"filled_shells": {"C 2p": {"electrons_per_atom": 2.9, "centre_eV": -4.51, "lower_mark_eV": -9.3, "upper_mark_eV": -0.8}, "H 1s": {"electrons_per_atom": 0.7, "centre_eV": -5.59, "lower_mark_eV": -9.7, "upper_mark_eV": -2.8}, "N 2p": {"electrons_per_atom": 3.6, "centre_eV": -3.21, "lower_mark_eV": -8.9, "upper_mark_eV": -0.5}}, "shares_within_0.3_eV_of_the_valence_band_top_percent": {"C 2p": 95, "N 2p": 3, "the rest": 1}, "shares_within_0.3_eV_of_the_conduction_band_bottom_percent": {"C 2p": 90, "N 2p": 4, "H 1s": 1, "the rest": 6}, "shares_of_the_highest_filled_state_percent": {"C 2p": 99, "the rest": 1}, "shares_of_the_lowest_empty_state_percent": {"C 2p": 84, "N 2p": 7, "H 1s": 1, "the rest": 8}}, "ground_state": {"method": "r²SCAN+rVV10", "program": "our DFT code", "energy_above_hull_meV_per_atom": 168, "magnetic_order": "none"}, "notes_on_the_results": {"notes": ["The remaining notes are on the crystal's structure and ground state.", "Its volume ends 7% smaller than in the measured structure from which it began. The calculation leaves out thermal and zero-point expansion.", "The crystal's relaxation began in space group P-1 with 62 atoms in the primitive cell, and ended within 0.03 Å of the higher symmetry of space group C2/c."]}, "run_times": {"this_property": ["Our DFT code, r²SCAN+rVV10 single point with density of states (62 atoms, 48 k-points, 360-point k-mesh for the density of states): 2.1 min on 16 vCPUs (AMD EPYC)."]}}